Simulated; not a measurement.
{"formula": "BaAg2SiSe3S", "space_group": "Cm", "property": "relaxed structure and formation energy", "method": {"name": "r²SCAN+rVV10", "program": "dft"}, "notes": ["A learned potential took the relaxation's first steps, and DFT finished it. No distortion of lower symmetry was looked for, except any that an order of spins or orbitals brings, so the crystal may be unstable against one.", "The hull is built from a list of measured and predicted phases of these elements, in the same method. Most of those were relaxed by a learned potential and then loosely by DFT, which in a few left the potential's cell as it was.", "In our tests the cohesive energies of 22 transition metals missed by 0.4 eV per atom on average, and a compound carries its elements' errors in proportion.", "A label such as Se1 counts that element's sites, in the structure's order.", "The formation energy is relative to fcc Ag, bcc Ba, diamond Si, trigonal Se and orthorhombic S₈.", "Our list of phases has no other structure of this formula, so none was compared.", "r²SCAN+rVV10 puts Cu's and Ag's filled d levels too high, so such a compound's gap is typically 0.6 to 1.1 eV too narrow, and can close."], "values": {"formation_energy_eV_per_atom": -0.952, "energy_above_hull_meV_per_atom": 11, "cohesive_energy_eV_per_atom": 4.02, "band_gap_eV": 0.85, "gap_is_direct": false, "least_direct_gap_eV": 1.48, "density_g_per_cm3": 5.41, "volume_Å3_per_atom": 24.92, "magnetic_order": "none", "dimensions_of_bonding": 3, "is_polar": true, "nearest_neighbours_Å": {"Si–S": 2.12, "Si–Se": 2.27, "Ag–S": 2.6, "Ba–S": 3.31}, "neighbours": {"Ag": "1 S at 2.60 Å and 3 Se (1 at 2.67, 1 at 2.68 and 1 at 2.72 Å) [AgSSe₃, with angles of 94 to 148°]", "Ba": "2 S at 3.31 and 3.41 Å and 6 Se at 3.33 to 3.40 Å [BaS₂Se₆ triangular dodecahedron]", "Si": "1 S at 2.12 Å and 3 Se (1 at 2.27 and 2 at 2.28 Å) [SiSSe₃ tetrahedron, angles 107 to 113°]", "Se1": "1 Si at 2.27 Å, 2 Ag at 2.72 Å and 2 Ba at 3.34 and 3.35 Å", "Se2": "1 Si at 2.28 Å, 2 Ag at 2.67 and 2.68 Å and 2 Ba at 3.33 and 3.40 Å", "S": "1 Si at 2.12 Å, 2 Ag at 2.60 Å and 2 Ba at 3.31 and 3.41 Å"}, "shortest_distances_of_other_pairs_Å": {"Ag–Si": 3.9, "Ag–Ba": 3.96}, "lowest_mixture_of_other_formulas": [{"formula": "BaAg2SiSe4", "space_group": "I222", "share_of_atoms": 0.4, "formation_energy_eV_per_atom": -0.92, "structure_is_from": "OQMD"}, {"formula": "Ag8SiSe6", "space_group": "Pmn2_1", "share_of_atoms": 0.281, "formation_energy_eV_per_atom": -0.23, "structure_is_from": "Alexandria"}, {"formula": "Ba2SiSe2S2", "space_group": "P2_1/m", "share_of_atoms": 0.219, "formation_energy_eV_per_atom": -1.835, "structure_is_from": "OQMD"}, {"formula": "BaSi2S5", "space_group": "Fd-3m", "share_of_atoms": 0.1, "formation_energy_eV_per_atom": -1.289, "structure_is_by_analogy": true}], "energy_above_that_mixture_meV_per_atom": 11}, "structure": {"cell": {"a": 8.171, "b": 9.932, "c": 6.347, "beta": 129.27}, "sites": [["Ag", "4b", 0, 0.2435, 0], ["Ba", "2a", 0.4861, 0, 0.4889], ["Si", "2a", -0.0059, 0, 0.513], ["Se", "2a", 0.6525, 0, 0.1233], ["Se", "4b", 0.1473, 0.1893, 0.5059], ["S", "2a", 0.0221, 0, 0.8692]], "relaxed_in": "r²SCAN+rVV10", "before_relaxation": {"source": "a calculated one from the Open Quantum Materials Database", "space_group": "Cm", "cell": {"a": 8.427, "b": 10.023, "c": 6.468, "beta": 129.85}, "sites": [["Ag", "4b", 0, 0.2435, 0], ["Ba", "2a", 0.4945, 0, 0.4956], ["Si", "2a", 0, 0, 0.5182], ["Se", "2a", 0.6587, 0, 0.1312], ["Se", "4b", 0.1524, 0.188, 0.5069], ["S", "2a", 0.0309, 0, 0.8733]]}}, "notes_on_the_results": {"notes": ["Through its 3 Se and 1 S, Ag shares edges with 4 Ba, and corners with 4 Ag (Ag–S/Se–Ag 134 to 139°) and 4 Si. Through its 6 Se and 2 S, Ba shares edges with 8 Ag and 2 Si, and corners with 8 Ba and 4 Si. Through its 3 Se and 1 S, Si shares edges with 2 Ba, and corners with 8 Ag and 4 Ba.", "No moments survive from a start with parallel spins.", "The band gap is indirect, from the zone-boundary point k = (1, 0, −0.5) to Γ. The least direct gap lies at the zone-boundary point k = (1, 0, −0.5). Here k is in the reciprocal axes of the conventional cell."], "on_the_method": {"known_error": "On compounds with a large volume per atom in our tests, it missed measured formation enthalpies by 0.06 eV per atom and volumes by 1.7% on average. Its competing phases and elements may have used any of our builds. Put on one zero, their energies agreed within 0.13 meV per atom in nine of ten, but about one magnetic run in fifty ended in another state."}}, "run_times": {"relaxation_and_ground_state": ["The learned potential PET-MAD, first guess at the structure, which DFT may not use (8 atoms): 12 s on 4 vCPUs (Intel Xeon).", "r²SCAN+rVV10 single point, 2 runs (8 atoms): 22 s (60 k-points, spin-polarised) and 25 s (192 k-points) on 4 vCPUs (AMD EPYC).", "r²SCAN+rVV10 relaxation (8 atoms, 60 k-points, 5 steps): 10 s on 16 vCPUs (AMD EPYC).", "r²SCAN+rVV10 single point with band energies (8 atoms, 5×5×5 k-mesh, bands at 203 k-points): 22 s on 16 vCPUs (AMD EPYC).", "r²SCAN+rVV10 single point with band energies, 2 runs (8 atoms, 5×5×5 k-mesh): 22 s (bands at 11 k-points) and 24 s (bands at 32 k-points) on 4 vCPUs (AMD EPYC).", "Together these used 16 vCPU-minutes."]}}